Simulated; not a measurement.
{"formula": "MgTa4Ru5", "space_group": "P4/mmm", "property": "plasma frequency and Fermi velocity", "method": {"name": "r²SCAN", "program": "The DFT code and BoltzTraP2 26.3.1", "known_error": "In our tests on 28 metals, its plasma frequencies missed the measured ones by 13% in the median and were mostly too high, most of all in the magnets Fe and FeSn, at 1.7 and 2.6 times the measured."}, "notes": ["BoltzTraP2 interpolated the bands from 840 irreducible k-points. The sums over the Fermi surface are at 300 K, without spin–orbit coupling. The plasma frequency is Drude's, unscreened. All electrons are taken to have one mean free path λ, which isn't calculated. Correlations that make electrons heavier are left out.", "These are the figures of the magnetic order that is given, and can change much with that order.", "The remaining notes are on the crystal's structure and ground state.", "The magnetic orders were compared without spin–orbit coupling, which is strong on Ru, and can change which is lowest."], "caution": "The crystal's structure or ground state is in some doubt; see the notes after the results.", "values": {"plasma_frequency_eV": 3.67, "rms_fermi_velocity_1e5_m_per_s": 3.7, "resistivity_times_mean_free_path_1e-16_ohm_m2": 15.3, "lowest_plasma_frequency_eV": 1.14, "highest_plasma_frequency_eV": 4.42, "resistivity_times_mean_free_path_along_best_axis_1e-16_ohm_m2": 10.6, "resistivity_times_mean_free_path_along_worst_axis_1e-16_ohm_m2": 134, "spin_polarisation_of_current_percent": 11}, "structure": {"cell": {"a": 3.163, "c": 15.653}, "sites": [["Mg", "1a", 0, 0, 0], ["Ta", "2g", 0, 0, 0.1952], ["Ta", "2g", 0, 0, 0.3999], ["Ru", "1d", 0.5, 0.5, 0.5], ["Ru", "2h", 0.5, 0.5, 0.1075], ["Ru", "2h", 0.5, 0.5, 0.3008]], "relaxed_in": "r²SCAN", "starting_structure": "a calculated one from the Open Quantum Materials Database"}, "ground_state": {"method": "r²SCAN", "program": "dft", "energy_above_hull_meV_per_atom": 55, "magnetic_order": "ferromagnetic", "kind_of_order_is_decided_in_this_method": false}, "notes_on_the_results": {"notes": ["The plasma frequency is 4.42 eV in the ab plane and 1.14 along c, with a root mean square of 3.67.", "The resistivity times λ is 10.6 × 10⁻¹⁶ Ω m² in the ab plane and 134 along c, with a harmonic mean of 15.3.", "The mean plasma frequency is 2.74 eV for the majority spin and 2.44 eV for the minority spin, which add in squares. In these sums the two spins have 0.45 and 0.14 states per eV and atom, with root-mean-square velocities of 3.14 and 5.14 × 10⁵ m/s. With one relaxation time, the current's spin polarisation is 11%, in favour of the majority spin.", "The remaining notes are on the crystal's structure and ground state.", "The magnetic order is undecided, since the lowest states are too close to rank with confidence. DFT often gives a metal weak moments that the real one lacks, so this one's may not be real."]}, "run_times": {"this_property": ["r²SCAN single point with band energies, 8 runs (10 atoms, 576 k-points, spin-polarised): from 10 s (bands at 63 k-points) to 46 s (bands at 420 k-points) on 16 vCPUs, summing to 3.3 min.", "BoltzTraP2, band interpolation and Boltzmann transport, 4 runs (10 atoms): from 11 s (19 bands, 63 irreducible k-points) to 18 s (20 bands, 840 irreducible k-points) on 4 vCPUs (AMD EPYC), summing to 57 s.", "Together these used 57 vCPU-minutes."]}}